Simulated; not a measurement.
{"formula": "Lu5In3", "space_group": "P6_3/mcm", "property": "formation and cohesive energy", "units": {"formation energy": "eV per atom", "cohesive energy": "eV per atom"}, "notes": ["These energies are for 0 K, without zero-point motion, and without spin–orbit coupling unless their method names it.", "The starting structure is a calculated one from the Materials Project, with 16 atoms in the primitive cell.", "A method without structure_from relaxed the crystal itself. Its time sums all of its runs on this crystal, with any search of magnetic orders. A method with structure_from starts from that ground state, whose runs its time leaves out, and so does one with relaxed_again_from, which then relaxes the crystal by its own method. Runs on elements and free atoms, which many crystals share, are mostly left out too. Machines differ, so like runs' times can differ severalfold. K-points are counted before symmetry."], "calculated": {"learned potentials": [{"method": "MACE-MPA-0 (a learned potential that was trained on PBE), at its own relaxed structure and not DFT's", "program": "UPET 0.3.1; MACE 0.3.16; ASE 3.30", "values": {"formation energy": -0.35}, "vCPU_hours": 0.36, "longest_run": "The learned potentials MACE-MPA-0, PET-MAD, PET-OMat and PET-OMATPES, relaxation in each (40 atoms): 33 s on 4 vCPUs (AMD EPYC)", "time_is_shared_with": ["PET-MAD", "PET-OMATPES", "PET-OMat"]}, {"method": "PET-MAD (a learned potential that was trained on r²SCAN), at its own relaxed structure and not DFT's", "program": "UPET 0.3.1; MACE 0.3.16; ASE 3.30", "values": {"formation energy": -0.457}, "vCPU_hours": 0.36, "longest_run": "The learned potentials MACE-MPA-0, PET-MAD, PET-OMat and PET-OMATPES, relaxation in each (40 atoms): 33 s on 4 vCPUs (AMD EPYC)", "time_is_shared_with": ["PET-OMATPES", "PET-OMat", "MACE-MPA-0"]}, {"method": "PET-OMat (a learned potential that was trained on PBE), at its own relaxed structure and not DFT's", "program": "UPET 0.3.1; MACE 0.3.16; ASE 3.30", "values": {"formation energy": -0.345}, "vCPU_hours": 0.36, "longest_run": "The learned potentials MACE-MPA-0, PET-MAD, PET-OMat and PET-OMATPES, relaxation in each (40 atoms): 33 s on 4 vCPUs (AMD EPYC)", "time_is_shared_with": ["PET-MAD", "PET-OMATPES", "MACE-MPA-0"]}, {"method": "PET-OMATPES (a learned potential that was trained on r²SCAN), at its own relaxed structure and not DFT's", "program": "UPET 0.3.1; MACE 0.3.16; ASE 3.30", "values": {"formation energy": -0.472}, "vCPU_hours": 0.36, "longest_run": "The learned potentials MACE-MPA-0, PET-MAD, PET-OMat and PET-OMATPES, relaxation in each (40 atoms): 33 s on 4 vCPUs (AMD EPYC)", "time_is_shared_with": ["PET-MAD", "PET-OMat", "MACE-MPA-0"]}], "the local density approximation": [{"method": "LDA", "program": "our DFT code", "notes": ["Its PAW files were made for PBE, and in tests two programs' LDA formation energies typically differed by 0.01 eV per atom, and by 0.02 in oxides."], "values": {"formation energy": -0.365}, "vCPU_hours": 2.0, "longest_run": "Our DFT code, LDA single point (16 atoms, 96 k-points, spin-polarised, light settings): 2.9 min on 4 vCPUs (Intel Xeon)"}], "GGAs": [{"method": "AM05", "program": "VASP 6.6.1", "values": {"formation energy": -0.356}}, {"method": "BLYP", "program": "our DFT code", "values": {"formation energy": -0.289}, "vCPU_hours": 1.3, "longest_run": "Our DFT code, BLYP single point (16 atoms, 96 k-points, spin-polarised, light settings): 99 s on 4 vCPUs (AMD EPYC)"}, {"method": "PBE", "program": "VASP 6.6.1", "values": {"formation energy": -0.336}}, {"method": "PBE", "program": "our DFT code", "values": {"formation energy": -0.334}, "vCPU_hours": 1.6, "longest_run": "Our DFT code, PBE single point (16 atoms, 96 k-points, spin-polarised, light settings): 1.7 min on 4 vCPUs (AMD EPYC)"}, {"method": "PBEsol", "program": "our DFT code", "values": {"formation energy": -0.361}, "vCPU_hours": 1.4, "longest_run": "Our DFT code, PBEsol single point (16 atoms, 96 k-points, spin-polarised, light settings): 1.7 min on 4 vCPUs (AMD EPYC)"}, {"method": "PBEsol", "program": "VASP 6.6.1", "values": {"formation energy": -0.363}}, {"method": "revPBE", "program": "our DFT code", "values": {"formation energy": -0.327}, "vCPU_hours": 1.3, "longest_run": "Our DFT code, revPBE single point (16 atoms, 96 k-points, spin-polarised, light settings): 91 s on 4 vCPUs (AMD EPYC)"}, {"method": "RPBE", "program": "our DFT code", "values": {"formation energy": -0.323}, "vCPU_hours": 1.5, "longest_run": "Our DFT code, RPBE single point (16 atoms, 96 k-points, spin-polarised, light settings): 81 s on 4 vCPUs (AMD EPYC)"}], "GGAs with dispersion forces": [{"method": "BEEF-vdW", "program": "VASP 6.6.1", "values": {"formation energy": -0.293}}, {"method": "optB86b-vdW", "program": "VASP 6.6.1", "values": {"formation energy": -0.345}}, {"method": "optB88-vdW", "program": "VASP 6.6.1", "values": {"formation energy": -0.332}}, {"method": "PBE+D3", "program": "our DFT code", "values": {"formation energy": -0.349}, "vCPU_hours": 1.8, "longest_run": "Our DFT code, PBE+D3 single point (16 atoms, 96 k-points, spin-polarised, light settings): 88 s on 16 vCPUs (Intel Xeon)", "notes_on_the_results": {"notes": ["Its formation energy is from hcp Lu (space group P6_3/mmc) and fcc In (space group Fm-3m, not its usual form)."]}}, {"method": "rev-vdW-DF2", "program": "VASP 6.6.1", "values": {"formation energy": -0.337}}, {"method": "revPBE+D3", "program": "our DFT code", "values": {"formation energy": -0.355}, "vCPU_hours": 1.8, "longest_run": "Our DFT code, revPBE+D3 single point (16 atoms, 96 k-points, spin-polarised, light settings): 1.8 min on 4 vCPUs (Intel Xeon)", "notes_on_the_results": {"notes": ["Its formation energy is from hcp Lu (space group P6_3/mmc) and fcc In (space group Fm-3m, not its usual form)."]}}, {"method": "rVV10", "program": "VASP 6.6.1", "values": {"formation energy": -0.284}, "notes_on_the_results": {"notes": ["Its formation energy is from hcp Lu (space group P6_3/mmc) and fcc In (space group Fm-3m, not its usual form)."]}}, {"method": "vdW-DF-cx", "program": "VASP 6.6.1", "values": {"formation energy": -0.356}}, {"method": "vdW-DF2", "program": "VASP 6.6.1", "values": {"formation energy": -0.21}}, {"method": "vdW-DF3-opt2", "program": "VASP 6.6.1", "values": {"formation energy": -0.338}}, {"method": "BEEF-vdW, with its ensemble's spread", "program": "VASP 6.6.1", "relaxed_again_from": "r²SCAN", "uncertainty_of_the_calculation": {"formation energy": 0.11}, "values": {"formation energy": -0.293}}], "meta-GGAs": [{"method": "LAK", "program": "VASP 6.6.1", "values": {"formation energy": -0.385}, "notes_on_the_results": {"notes": ["Its formation energy is from hcp Lu (space group P6_3/mmc, ferromagnetic in LAK, unlike the real metal) and tetragonal In (space group I4/mmm)."]}}, {"method": "MS2", "program": "VASP 6.6.1", "values": {"formation energy": -0.36}}, {"method": "r²SCAN", "program": "our DFT code", "values": {"formation energy": -0.446, "cohesive energy": 4.05}, "vCPU_hours": 3.5, "longest_run": "Our DFT code, r²SCAN single point (16 atoms, 96 k-points, spin-polarised, light settings): 2.0 min on 16 vCPUs (Intel Xeon)", "notes_on_the_results": {"notes": ["Its formation energy is from hcp Lu (space group P6_3/mmc, ferromagnetic in r²SCAN, unlike the real metal; the moments lower it by about 25 meV per atom) and tetragonal In (space group I4/mmm)."]}}, {"method": "r²SCAN", "program": "VASP 6.6.1", "values": {"formation energy": -0.45, "cohesive energy": 4.04}, "notes_on_the_results": {"notes": ["Its formation energy is from hcp Lu (space group P6_3/mmc, ferromagnetic in r²SCAN, unlike the real metal; the moments lower it by about 25 meV per atom) and tetragonal In (space group I4/mmm)."]}}, {"method": "r²SCAN", "program": "ABINIT 10.8.3", "values": {"formation energy": -0.463}}, {"method": "r²SCAN+D3", "program": "our DFT code", "values": {"formation energy": -0.454}, "vCPU_hours": 3.1, "longest_run": "Our DFT code, r²SCAN+D3 single point (32 atoms, 48 k-points, spin-polarised, light settings): 2.1 min on 16 vCPUs (Intel Xeon)", "notes_on_the_results": {"notes": ["Its formation energy is from hcp Lu (space group P6_3/mmc, ferromagnetic in r²SCAN+D3, unlike the real metal; the moments lower it by about 25 meV per atom) and fcc In (space group Fm-3m, not its usual form)."]}}, {"method": "r²SCAN+D4", "program": "our DFT code", "values": {"formation energy": -0.449}, "vCPU_hours": 3.1, "longest_run": "Our DFT code, r²SCAN+D4 single point (32 atoms, 48 k-points, spin-polarised, light settings): 95 s on 16 vCPUs (AMD EPYC)", "notes_on_the_results": {"notes": ["Its formation energy is from hcp Lu (space group P6_3/mmc, ferromagnetic in r²SCAN+D4, unlike the real metal; the moments lower it by about 25 meV per atom) and fcc In (space group Fm-3m, not its usual form)."]}}, {"method": "r²SCAN+rVV10", "program": "our DFT code", "notes": ["Its formation energy is from hcp Lu (space group P6_3/mmc, ferromagnetic in r²SCAN+rVV10, unlike the real metal; the moments lower it by about 25 meV per atom) and fcc In (space group Fm-3m)."], "values": {"formation energy": -0.453, "cohesive energy": 4.31}, "vCPU_hours": 3.1, "longest_run": "Our DFT code, r²SCAN+rVV10 single point (16 atoms, 96 k-points, spin-polarised, light settings): 81 s on 16 vCPUs (Intel Xeon)"}, {"method": "SCAN", "program": "VASP 6.6.1", "values": {"formation energy": -0.477}, "notes_on_the_results": {"notes": ["Its formation energy is from hcp Lu (space group P6_3/mmc, ferromagnetic in SCAN, unlike the real metal) and tetragonal In (space group I4/mmm)."]}}], "hybrid functionals": [{"method": "B3LYP", "program": "our DFT code", "values": {"formation energy": -0.416}, "vCPU_hours": 7.5, "longest_run": "Our DFT code, B3LYP relaxation (16 atoms, 36 k-points, 5 steps): 7.6 min on 32 vCPUs (AMD EPYC)", "notes_on_the_results": {"notes": ["Its formation energy is from hcp Lu (space group P6_3/mmc, ferromagnetic in the lowest state that our search found in B3LYP, unlike the real metal) and tetragonal In (space group I4/mmm)."]}}, {"method": "HSE06", "program": "our DFT code", "values": {"formation energy": -0.437}, "vCPU_hours": 6.4, "longest_run": "Our DFT code, HSE06 relaxation (16 atoms, 36 k-points, 4 steps): 5.2 min on 32 vCPUs (AMD EPYC)", "notes_on_the_results": {"notes": ["Its formation energy is from hcp Lu (space group P6_3/mmc, ferromagnetic in the lowest state that our search found in HSE06, unlike the real metal; the moments lower it by about 45 meV per atom) and tetragonal In (space group I4/mmm)."]}}, {"method": "HSE06+D3", "program": "our DFT code", "values": {"formation energy": -0.466}, "vCPU_hours": 5.7, "longest_run": "Our DFT code, HSE06+D3 relaxation (16 atoms, 36 k-points, 4 steps): 4.8 min on 32 vCPUs (AMD EPYC)", "notes_on_the_results": {"notes": ["Its formation energy is from hcp Lu (space group P6_3/mmc, ferromagnetic in the lowest state that our search found in HSE06+D3, unlike the real metal; the moments lower it by about 45 meV per atom) and fcc In (space group Fm-3m, not its usual form)."]}}, {"method": "HSEsol", "program": "our DFT code", "values": {"formation energy": -0.464}, "vCPU_hours": 9.0, "longest_run": "Our DFT code, HSEsol relaxation (16 atoms, 36 k-points, 4 steps): 11 min on 32 vCPUs (Intel Xeon)", "notes_on_the_results": {"notes": ["Its formation energy is from hcp Lu (space group P6_3/mmc, ferromagnetic in the lowest state that our search found in HSEsol, unlike the real metal) and tetragonal In (space group I4/mmm)."]}}, {"method": "PBE0", "program": "our DFT code", "values": {"formation energy": -0.446}, "vCPU_hours": 7.3, "longest_run": "Our DFT code, PBE0 relaxation (16 atoms, 36 k-points, 4 steps): 7.3 min on 32 vCPUs (AMD EPYC)", "notes_on_the_results": {"notes": ["Its formation energy is from hcp Lu (space group P6_3/mmc, ferromagnetic in the lowest state that our search found in PBE0, unlike the real metal) and tetragonal In (space group I4/mmm)."]}}, {"method": "r²SCAN0", "program": "our DFT code", "values": {"formation energy": -0.513}, "vCPU_hours": 5.8, "longest_run": "Our DFT code, r²SCAN0 relaxation (16 atoms, 36 k-points, 4 steps): 4.6 min on 32 vCPUs (AMD EPYC)", "notes_on_the_results": {"notes": ["Its formation energy is from hcp Lu (space group P6_3/mmc, ferromagnetic in the lowest state that our search found in r²SCAN0, unlike the real metal) and tetragonal In (space group I4/mmm)."]}}, {"method": "r²SCANh", "program": "our DFT code", "values": {"formation energy": -0.474}, "vCPU_hours": 7.9, "longest_run": "Our DFT code, r²SCANh relaxation (16 atoms, 36 k-points, 4 steps): 8.4 min on 32 vCPUs (AMD EPYC)", "notes_on_the_results": {"notes": ["Its formation energy is from hcp Lu (space group P6_3/mmc, ferromagnetic in the lowest state that our search found in r²SCANh, unlike the real metal) and tetragonal In (space group I4/mmm)."]}}]}, "without_a_value": [{"methods": ["HSE06 in VASP"], "why": "It gave no result. The cell is over our size limit for HSE06 in VASP, which counts its volume, electrons and k-points."}, {"methods": ["revTPSS in VASP"], "why": "Our set-up doesn't run it."}, {"methods": ["r²SCAN-L in VASP"], "why": "Our set-up doesn't run it."}, {"methods": ["OFR2 in VASP"], "why": "Our set-up doesn't run it."}, {"methods": ["AFQMC on cohesion, on r²SCAN in our DFT code"], "why": "Our set-up doesn't run it: This set-up of AFQMC has no energy for a free atom of Lu."}, {"methods": ["diffusion Monte Carlo on cohesion, on r²SCAN in our DFT code"], "why": "Our set-up doesn't run it: This tool has no energy for a free atom of Lu."}, {"methods": ["the RPA on formation and cohesion, on r²SCAN in our DFT code"], "why": "Our set-up doesn't run it: For the cell of this crystal, with 16 atoms in 429 Å³, one of the RPA's runs could outlast the 20 hours on 32 vCPUs that a run is given here. The time also goes by a cell's electrons and its symmetry, and is longer for a metal, a magnet or a narrow gap, which take a finer k-mesh here. That goes by its ground state in r²SCAN, and not by the real crystal."}]}